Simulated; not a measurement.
{"formula": "Y2Zr3Rh2", "space_group": "C2/m", "property": "orbital make-up of the electronic states", "method": {"name": "r²SCAN, with Löwdin's projections of the states", "program": "our DFT code", "known_error": "In our tests on 61 crystals, our DFT code and VASP agreed within 0.05 eV on a centre and 1 point on a share nine times in ten, but another choice of orbitals often changes a share by 10 to 60% of itself, and typically moves a centre by 0.1 eV, or by 0.3 for an early metal's d and 0.7 for a metal's p."}, "notes": ["Our DFT code projects the states on free atoms' orbitals, made orthogonal by Löwdin's method, and our own script averages over energy, so counts and shares are approximate.", "A shell's centre is the mean energy of the middle 80% of its filled states, over all its element's atoms, and its marks are the means around their 10% and 90% points. Its count includes its share of the bonds, so a formally empty shell has one too.", "Energies are from the Fermi level, and states are counted down to −12 eV, or −17 for Y 4d and Zr 4d. A shell may have gaps between its marks, so its centre is a mean and needn't be a level. Weight in a distant band can pull a mark far out, and the centre too.", "Densities of states are of both spins, and are converged to about 5%, except beside narrow peaks and in dips. Those at the Fermi level are averaged over about 0.1 eV, so beside a steep edge they take in its tail.", "The rest of the states lies in shells that aren't named, such as most elements' outer s, or in no orbital, as between the atoms. Most metals' empty p shells aren't projected on, so their neighbours' counts and shares take in part of that weight.", "The d shell of Y is wide enough to take in part of the neighbours' states, so its weight in the filled states and at the Fermi level can be too high."], "structure": {"cell": {"a": 11.793, "b": 3.65, "c": 8.312, "beta": 116.57}, "sites": [["Y", "4i", 0.3533, 0, 0.2007], ["Zr", "2a", 0, 0, 0], ["Zr", "4i", 0.1191, 0, 0.4432], ["Rh", "4i", 0.3454, 0, 0.7619]], "relaxed_in": "r²SCAN", "starting_structure": "a calculated one from the Alexandria database"}, "values": {"filled_shells": {"Y 4d": {"electrons_per_atom": 2.0, "centre_eV": -1.53, "lower_mark_eV": -3.5, "upper_mark_eV": -0.2}, "Zr 4d": {"electrons_per_atom": 3.0, "centre_eV": -1.94, "lower_mark_eV": -3.8, "upper_mark_eV": -0.3}, "Rh 4d": {"electrons_per_atom": 8.3, "centre_eV": -3.15, "lower_mark_eV": -3.9, "upper_mark_eV": -2.0}}, "states_at_the_fermi_level_per_eV_per_atom": 0.95, "mean_states_per_eV_per_atom_in_ranges_from_the_fermi_level": {"−1.5 to 0 eV": 0.82, "−0.3 to 0 eV": 0.87, "0 to 0.3 eV": 1.06, "0 to 1.5 eV": 1.13}, "shares_at_the_fermi_level_percent": {"Zr 4d": 45, "Y 4d": 33, "Rh 4d": 8, "the rest": 14}, "states_at_the_fermi_level_per_eV_per_atom_of_its_element": {"Y 4d": 1.08, "Zr 4d": 1.0, "Rh 4d": 0.26}}, "ground_state": {"method": "r²SCAN", "program": "our DFT code", "energy_above_hull_meV_per_atom": 57, "magnetic_order": "none"}, "notes_on_the_results": {"notes": ["Within 1.5 eV of the Fermi level the density of states, per eV and atom and averaged over about 0.1 eV, is highest (1.21) at +1.30 eV. Within 1.5 eV of the Fermi level it is lowest (0.53) at −1.35 eV."]}, "run_times": {"this_property": ["Our DFT code, r²SCAN single point with density of states (7 atoms, 11×11×11 k-mesh, 20×20×20 k-mesh for the density of states): 99 s on 16 vCPUs (AMD EPYC)."]}}